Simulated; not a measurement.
{"formula": "CdZnSe2", "space_group": "R3m", "property": "point defect", "of": {"defect": "Li on Cd's site"}, "method": {"name": "r²SCAN+rVV10 supercell at one k-point, searched from several starting structures in PBEsol, corrected for its size, and set against HSE06's band edges", "program": "VASP 6.6.1, with our DFT code for the band edges and the permittivity, and pydefect 0.10.1 for the correction", "known_error": "Twenty-four acceptors' levels were 0.26 eV from measured ones on average, and mostly too deep; formation energies were 0.5 eV off for Schottky and Frenkel pairs, nearly all in halides, and a like calculation of neutral oxygen vacancies was 0.8 eV off."}, "notes": ["Charges from +1 to −1 were calculated, in a supercell of 48 atoms whose images lie 11.0 Å apart. There, at one mean-value k-point, away from Γ, VASP relaxed nine defect structures with PBEsol, and then, with r²SCAN+rVV10, the best at each charge that the defect held. A relaxation stops, often at its first step in the second functional, once it is predicted to gain under 4 meV more in the first or 8 meV in the second, and that gain is counted. One that runs out of steps may have up to 50 meV left. The size correction (after Kumagai and Oba) uses a static permittivity of 9.6 to 10.0 by axis.", "Only the nearest neighbours are listed, so longer bonds may be left out.", "The remaining notes are on the crystal's structure and ground state.", "The gap in r²SCAN+rVV10 is typically 20 to 30% too narrow, by our tests."], "values": {"host_band_gap_eV": 1.73, "stable_charges": [0, -1], "transition_levels": [{"charges": "0/-1", "above_valence_band_eV": 0.09, "below_conduction_band_eV": 1.64, "kind": "shallow acceptor"}], "formation_energy_with_fermi_level_at_valence_band_top_eV": {"+1": 1.36, "0": 0.88, "-1": 0.96}, "formation_energy_with_fermi_level_in_mid_gap_eV": 0.1, "growth_for_these_energies": {"favours_the_defect": "most", "chemical_potentials_from_elements_at_0_K_eV": {"Li": -2.13, "Cd": -1.45}, "in_equilibrium_with": ["the phases into which the crystal would decompose, in its place", "elemental Se", "solid CdSe from the Materials Project", "solid Li₂Se from the Materials Project"]}}, "structure": {"cell": {"a": 4.135, "c": 20.51}, "sites": [["Cd", "3a", 0, 0, 0], ["Zn", "3a", 0, 0, 0.4974], ["Se", "3a", 0, 0, 0.1282], ["Se", "3a", 0, 0, 0.6161]], "relaxed_in": "r²SCAN+rVV10", "starting_structure": "a calculated one from the Materials Project"}, "ground_state": {"method": "r²SCAN+rVV10", "program": "our DFT code", "energy_above_hull_meV_per_atom": 27, "magnetic_order": "none"}, "notes_on_the_results": {"notes": ["Aligned by the mean electrostatic potential, HSE06's valence-band top lies 0.29 eV below r²SCAN+rVV10's, and its conduction-band bottom 0.27 eV above r²SCAN+rVV10's, whose gap is 1.17 eV with the supercell's settings. Unless it is said below, a deep level stays put while those edges move, so its depth changes by that edge's shift.", "The level (0/−1) is shallow: no deeper state of its hole was found by a search that began in PBEsol, and a hydrogen-like model with a calculated band mass of 0.62 free-electron masses binds it by roughly 0.086 eV. No positive state was found to be stable in the gap (though the crossing (+1/−1) lies only 0.20 eV inside the valence band).", "At a charge of −1, it has 4 Se at 2.46 to 2.51 Å, where Cd had 4 Se at 2.60 to 2.63 Å.", "At a charge of +1 it or the atoms near it can rearrange, but the best such structure that was found misses being stable by 0.48 eV where it comes nearest: it has 4 Se at 2.38 to 2.52 Å, where Cd had 4 Se at 2.60 to 2.63 Å, and lies 0.5 Å off the site, and 2 Se atoms have moved 0.9 Å towards the defect's site, and two Se have formed a bond of 2.43 Å.", "These energies put the crystal 27 meV per atom above its competing phases of other formulas, which is within the functional's error, so it is taken as level with them, which narrows the chemical potentials' range or fixes them.", "With the Fermi level less than 0.76 eV below the conduction-band bottom its energy is below zero, so it would form until it had pushed the Fermi level back.", "The remaining notes are on the crystal's structure and ground state.", "Another structure of this formula, one built by analogy in space group I-42d, lies 23 meV per atom below the crystal."]}, "run_times": {"this_property": ["Our DFT code, r²SCAN single point, 2 runs (4 atoms): 5 s (108 k-points) and 7 s (392 k-points) on 4 vCPUs (AMD EPYC).", "Our DFT code, r²SCAN single point with band energies, 2 runs (4 atoms, 108 k-points): 4 s (bands at 3 k-points) and 7 s (bands at 68 k-points) on 4 vCPUs (AMD EPYC).", "Our DFT code, HSE06 single point (4 atoms, 196 k-points): 29 s on 16 vCPUs (Intel Xeon).", "Our DFT code, r²SCAN single point with band energies (4 atoms, 196 k-points, bands at 4 k-points): 8 s on 4 vCPUs (Intel Xeon).", "Our DFT code, r²SCAN DFPT Γ-point phonons, permittivity and Born charges with their ground state (4 atoms, 256 k-points, 864-point k-mesh for the density and further k-points of its own for the field's response): 17 s on 16 vCPUs (AMD EPYC).", "pydefect, finite-size charge corrections, 8 runs: 2 to 3 s each on 4 vCPUs, summing to 21 s.", "Its runs, timed or not, include those on the perfect crystal, and any on an element, but not those behind its hull of competing phases."]}}